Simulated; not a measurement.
{"film": "amorphous In–Ga–Zn oxide (In:Ga:Zn = 2:1:1)", "defect": "one added F", "series": "Added F atoms in amorphous In–Ga–Zn oxide (In:Ga:Zn = 2:1:1), from site to site", "method": "Plane-wave PAW DFT in our DFT code, at the one k-point (¼, ¼, ¼) and at the film's own fixed lattice. r²SCAN found the structures, with the middle of a smooth cutoff at 330 eV in the searches and then at 540 eV. HSE06, DD-PBE0 and HISS are single points at those structures, at 510 eV. DD-PBE0 has 1/ε∞ = 0.267 of exact exchange, by the film's calculated ε∞, and HISS is a double range-separated hybrid. An even number of electrons was relaxed without spin, and then tested for a lower magnetic state in r²SCAN, but not in the hybrids. \"HSE06, relaxed\" is no single point, but has each structure converged again in HSE06. At each charge DFT relaxed starting structures about the site. Where a first round of those gave a form of the wanted sort, with an even number of electrons, a learned potential proposed more. The lowest form of that sort was taken, which needn't be the lowest in the cell. Where hops were searched, it then settled, step by step, into any lower minimum that it reaches with its charge kept, either over less than 0.2 eV or, if that minimum is no hop away, by a way no higher than its lowest hop. The film wasn't annealed about it. Only the ion F⁻ was searched, between the film's atoms or in the place of an O that it pushes out. The first starts lay within about 3.5 Å of the chosen O, and were followed wherever they relaxed to. A formation energy has the Fermi level at the same method's conduction edge, counts F from ½F₂ at rest, and has Kumagai and Oba's correction for a charge's images. The edges are from a 2×2×2 mesh through Γ. Electrons that spread over more than a quarter of the atoms are the band's, and give no value. Atoms' charges and spins, lengths and harmonic wavenumbers are r²SCAN's, the last with all but the defect's own atoms held. A free energy adds the ideal gases, those atoms' modes and an O₂'s spin states, less the chosen O's three modes for each O of the film that those atoms include or replace, and no other change in the film's vibrations or edges. To see whether the glass itself had relaxed, each of r²SCAN's forms was undone and relaxed, which can miss a gain. A form one hop away wasn't, and may include one. It's the end of a hop that was recorded, and others may end lower. In, Ga and Zn count as bonded to O, F or N within 2.65, 2.35 and 2.5 Å, and to Cl within 0.35 more. Two anions are bonded within 2.1 Å, or 2.3 with Cl. A metal's count of O leaves out an added O₂. Its bond to O is broken or made if it passes that length by 0.15 Å on both sides. Coordinates are in Å from the middle of the defect's anions, or from the O that has most of a lone hole, as are a form's distances to the chosen site and to other forms. The film's change leaves out any atom that is added or taken out, with its bonds.", "film's_making": "The film is modelled by 8 cubic, periodic and stoichiometric cells of 171 atoms, with no surface and no hydrogen of their own. A learned potential cooled each from a melt, at 10 K/ps from 1,900 to 700 K, at no pressure. r²SCAN relaxed the cells to zero pressure, though a cube keeps a shear stress of about 1 GPa, and aged them: it put a vacancy (neutral, and +2) or a proton at each O, or a hydride beside each metal atom, relaxed, undid that and relaxed again, and kept any form that was over 0.04 eV lower with no O–O or metal–metal bond. A wider search can still find lower ones. A sputtered or ALD film isn't made so, and its structure may differ.", "known_errors": "At 30 sites of ten such defects in three compositions, r²SCAN's search was repeated with up to twice the starts and other random shakes. Of their 55 forms, 51 kept their energy within 0.05 eV. The other four differed by 0.3 to 0.5 eV (20 to 35% of r²SCAN's mean gap), two each way, so a search can miss a lower form. In cells four times as large, relaxed again in r²SCAN at the lower cutoff and with no new search, 55 formation energies moved by 0.13 eV, and 39 levels by 0.12 (root mean squares; both about 9% of that gap). Those of charged added O, of two holes and of two trapped electrons moved by up to 0.5. At the same structures, 16 r²SCAN levels differed in VASP by 0.04 eV, and 47 formation energies by 0.08 (root mean squares; 3 and 6% of that gap).", "lab_check": "No energy or level of this defect in an amorphous film was compared with a measurement, so those and their trends with composition are unchecked. In crystals, the enthalpies of making ZnF₂ and GaF₃ from their metals' oxides and F₂, with O₂ given off, were compared with measured ones, at 298 K and with r²SCAN's harmonic modes. HSE06's were 2.5% off (0.05 eV for each F; a root mean square), within our bar of 0.2 eV, r²SCAN's and DD-PBE0's 3%, and HISS's 6%. HSE06's gap of amorphous InGaZnO₄ is 21% under measured ones, and DD-PBE0's and HISS's are 8 to 9% over.", "cell": {"atoms": "In36 Ga18 Zn18 O99", "side_Å": 13.07, "film's_density_g/cm³": 6.1}, "site": "cell 1, site 74, an O that was chosen at random, apart from its cell's others", "cell's_gap_eV": {"r²SCAN": 1.39, "HSE06": 2.46, "DD-PBE0": 3.31, "HISS": 3.38, "HSE06, relaxed": 2.52}, "calculated_static_permittivity_in_the_correction": 13.8, "charges": [{"charge": "−1", "starting_structures": "45", "it_is": "a fluoride ion", "its_anions": [{"atom": "F", "its_metals_(and_how_many_O_each_has)": "Ga at 1.99 Å (4 O), In at 2.19 Å (5 O)", "Bader_charge_e": -0.8}], "from_the_chosen_site_Å": 3.31, "film's_change": {"furthest_move": "O by 0.87 Å", "move_over_0.5_Å": "2 O", "bonds_broken": "1 In–O and 1 Zn–O", "bonds_made": "1 In–O, 1 Ga–O and 1 Zn–O"}, "atoms_within_3.5_Å_xyz": "F 0.00 0.00 0.00; Ga 0.64 0.00 -1.89; In -0.78 -2.04 0.16; O 0.89 -1.86 -1.41; Zn -2.29 0.45 -1.07; O -0.94 0.96 -2.35; O 0.10 2.76 -0.13; O -2.40 1.24 0.68; O 1.86 1.05 1.90; O 2.00 1.27 -1.77; In 2.03 2.17 0.17; O -1.76 -1.45 1.95; O -2.17 -1.57 -1.38; Ga -1.24 2.55 1.12; O 0.90 -2.75 1.42", "its_own_atoms'_wavenumbers_cm⁻¹": [372, 319, 208], "formation_energy_eV": {"r²SCAN": -2.99, "HSE06": -2.92, "DD-PBE0": -3.32, "HISS": -3.54, "HSE06, relaxed": -2.94}, "of_which_the_images'_correction_in_r²SCAN_eV": 0.08, "to_add_for_a_free_energy_eV": {"against": "1 bar of F₂", "100 °C": 0.33}}], "note_on_the_runs": "A run of rough relaxations has up to four, with the time of all and the steps of the longest.", "run_times": ["rough r²SCAN relaxations of a search, in our DFT code, 13 runs (171 to 172 atoms): 176 to 1,026 s each on 4 vCPUs (AMD EPYC, Intel Xeon).", "relaxations with a learned potential, and not DFT (172 atoms): 7 s on one shared H100.", "r²SCAN relaxation and single point, in our DFT code (172 atoms): 614 s on 8 vCPUs (Intel Xeon).", "single points in HSE06, DD-PBE0, HISS, with the search for lower states, in our DFT code (172 atoms): 48 s on one H100.", "HSE06 relaxation and single point, in our DFT code (172 atoms): 35 s on one H100.", "r²SCAN force constants by finite differences, in our DFT code, 2 runs (171 to 172 atoms): 226 to 690 s each on 8 vCPUs (AMD EPYC, Intel Xeon).", "the molecule F₂ in each method, with its modes, in our DFT code (2 atoms): 270 s on 8 vCPUs (AMD EPYC).", "rough r²SCAN relaxations of a search, in our DFT code (171 atoms): 64 s on 8 vCPUs (AMD EPYC).", "r²SCAN relaxation and single point, in our DFT code (171 atoms): 13 s on one H200.", "single points in HSE06, DD-PBE0, HISS, with the search for lower states, in our DFT code (171 atoms): 39 s on one H200.", "HSE06 relaxation and single point, in our DFT code (171 atoms): 28 s on one H200.", "single points in r²SCAN, HSE06, DD-PBE0, HISS, with the search for lower states, in our DFT code (171 atoms): 138 s on one H200.", "single points in HSE06, with the search for lower states, in our DFT code (171 atoms): 36 s on one H200."]}